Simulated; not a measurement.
{"formula": "MgAs4", "space_group": "P4_12_12", "property": "point defect", "of": {"defect": "S on As's site", "site": ["As", "8b", 0.0205, 0.9007, 0.1251]}, "method": {"name": "r²SCAN supercell at one k-point, searched from several starting structures in PBEsol, corrected for its size, and set against HSE06's band edges", "program": "VASP 6.6.1, with our DFT code for the band edges and the permittivity, and pydefect 0.10.1 for the correction"}, "notes": ["Charges from +1 to −1 were calculated, in a supercell of 80 atoms whose images lie 10.9 Å apart. There, at one mean-value k-point, away from Γ, VASP relaxed twelve defect structures with PBEsol, and then, with r²SCAN, the best at each charge that the defect held. A relaxation stops, often at its first step in the second functional, once it is predicted to gain under 4 meV more in the first or 8 meV in the second, and that gain is counted. One that runs out of steps may have up to 50 meV left. The size correction (after Kumagai and Oba) uses a static permittivity of 12.5 to 15.4 by axis. Of two sites it is on the one that is lowest at a charge of +1, by 0.74 eV in PBEsol. Its other charges were started only there, and on another site its levels may differ.", "Only the nearest neighbours are listed, so longer bonds may be left out.", "The remaining notes are on the crystal's structure and ground state.", "The gap in r²SCAN is typically 20 to 30% too narrow, by our tests."], "structure": {"cell": {"a": 5.435, "c": 15.895}, "sites": [["Mg", "4a", 0.1974, 0.1974, 0], ["As", "8b", 0.0205, 0.9007, 0.1251], ["As", "8b", 0.0692, 0.676, 0.7975]], "relaxed_in": "r²SCAN", "starting_structure": "a measured one from the Crystallography Open Database"}, "values": {"host_band_gap_eV": 1.47, "stable_charges": [1, 0, -1], "transition_levels": [{"charges": "+1/0", "above_valence_band_eV": 0.93, "below_conduction_band_eV": 0.54}, {"charges": "0/-1", "above_valence_band_eV": 1.29, "below_conduction_band_eV": 0.18}], "formation_energy_with_fermi_level_at_valence_band_top_eV": {"+1": 1.01, "0": 1.95, "-1": 3.24}, "formation_energy_with_fermi_level_in_mid_gap_eV": 1.75, "growth_for_these_energies": {"favours_the_defect": "most", "chemical_potentials_from_elements_at_0_K_eV": {"S": -1.83, "As": 0.0}, "in_equilibrium_with": ["elemental As", "solid MgS from the Materials Project"]}, "unpaired_electrons": {"+1": 0, "0": 1, "-1": 0}, "capture_of_a_carrier": {"charge_before": 0, "captures": "hole", "zero_phonon_line_eV": 0.93, "relaxation_energy_eV": 0.47, "mean_phonon_energy_meV": 16, "huang_rhys_factor": 28.3, "classical_barrier_to_nonradiative_capture_eV": 0.12, "emission_peak_if_radiative_eV": 0.47, "emission_width_at_300_K_eV": 0.37}}, "ground_state": {"method": "r²SCAN", "program": "our DFT code", "energy_above_hull_meV_per_atom": 0, "magnetic_order": "none"}, "notes_on_the_results": {"notes": ["Aligned by the mean electrostatic potential, HSE06's valence-band top lies 0.19 eV below r²SCAN's, and its conduction-band bottom 0.14 eV above r²SCAN's, whose gap is 1.14 eV with the supercell's settings. Unless it is said below, a deep level stays put while those edges move, so its depth changes by that edge's shift.", "At a charge of +1, it has 2 As at 2.35 Å and 2 Mg at 2.80 Å, where As had 2 As at 2.43 Å and 2 Mg at 2.74 Å. At a charge of 0, with one unpaired electron and 53% of the atoms' spin on one As, it has 1 As at 2.26 Å and 2 Mg at 2.64 Å, where As had 2 As at 2.43 Å and 2 Mg at 2.74 Å (of which 1 As is now 2.92 Å away). At a charge of −1, it has 1 As at 2.24 Å and 2 Mg at 2.54 to 2.63 Å, where As had 2 As at 2.43 Å and 2 Mg at 2.74 Å (of which 1 As is now 3.24 Å away), and lies 0.7 Å off the site.", "At a charge of 0 the defect can capture a hole from the valence-band top, which frees 0.93 eV. The atoms then move, by 3.8 amu^½ Å in mass-weighted distance, and give 0.47 eV to phonons, so the emission peaks at 0.47 eV. By the forces that set off that motion, the phonons' mean energy is 16 meV, and so the Huang–Rhys factor is 28. That makes the band 0.21 eV wide at half its height in the cold, and 0.37 eV at 300 K. The two states' parabolas cross 0.12 eV up, which is the classical barrier to capture without light. Any error in HSE06's gap passes into these energies. Stiff modes rule the phonons' mean energy, so the Huang–Rhys factor is a lower bound. In our tests in GaN, this method's emission peaks were 0.15 to 0.9 eV too low."], "on_the_method": {"known_error": "Twenty donors' levels were 0.15 eV from measured ones on average, but the seven deeper than 0.1 eV were 0.4 off and the worst 1.4; formation energies were 0.5 eV off for Schottky and Frenkel pairs, nearly all in halides, and a like calculation of neutral oxygen vacancies was 0.8 eV off."}}, "run_times": {"this_property": ["Our DFT code, r²SCAN single point (20 atoms, 18 k-points): 17 s on 4 vCPUs (Intel Xeon).", "Our DFT code, HSE06 single point with band energies (20 atoms, 36 k-points, bands at 3 k-points): 4.5 min on 16 vCPUs (Intel Xeon).", "Our DFT code, r²SCAN single point with band energies (20 atoms, 36 k-points, bands at 4 k-points): 36 s on 4 vCPUs (Intel Xeon).", "Our DFT code, r²SCAN DFPT Γ-point phonons, permittivity and Born charges with their ground state (20 atoms, 50 k-points, further k-points of its own for the field's response): 3.2 min on 16 vCPUs (AMD EPYC).", "pydefect, finite-size charge corrections, 13 runs: 2 to 3 s each on 4 vCPUs, summing to 29 s.", "Its runs, timed or not, include those on the perfect crystal, and any on an element, but not those behind its hull of competing phases."]}}